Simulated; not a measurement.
{"formula": "LiAmO2", "space_group": "Pnma", "property": "Bader charges", "method": {"name": "r²SCAN, with Bader's analysis of the density", "program": "our DFT code", "known_error": "In our tests on over 100 crystals, our DFT code's and VASP's mean charges of an element differed by 0.01 e in the median, and by about 0.3 e at most, in perchlorates, where our DFT code's match a calculation with all the electrons."}, "notes": ["Sites are numbered by element in the order of the structure's list, and are given only where an element's atoms differ by 0.05 e or more.", "A Bader charge is not an oxidation state: in a salt it's usually smaller, and in an alloy it also counts how the atoms share the space.", "Our own script averages the atoms' charges, and gives any maximum of the density on a bond between two like atoms of a non-metal or metalloid to those atoms.", "Electrons between the atoms, as in an electride, count as an atom's unless the density has a maximum there.", "The values leave out spin–orbit coupling.", "The remaining notes are on the crystal's structure and ground state.", "Nearly all the compounds of Am from which the hull is built are copies of like elements' compounds, so a missing competing phase is likelier than usual.", "A partly filled 5f shell has several states in r²SCAN, and a calculation can end in one that is up to 0.1 eV per atom above the lowest, with another gap and another ranking of the magnetic orders. In our tests against measurement, r²SCAN bound trivalent americium too weakly, by about 0.8 eV for each Am atom, and tetravalent by 0.4. So it can make americium divalent where it really isn't.", "The ground state's moments on americium are the spins alone, without the orbital moments that spin–orbit coupling brings. In trivalent americium, the usual kind, the orbital moment cancels the spin, so americium may really have no moment.", "r²SCAN can give a metal moments that are too large, or that the real one lacks, and can choose the wrong order."], "caution": "The crystal's structure or ground state is in some doubt; see the notes after the results.", "values": {"mean_charges_e": {"Li": 0.88, "Am": 1.99, "O": -1.44}, "charges_of_unlike_sites_e": {"O1": -1.48, "O2": -1.39}, "mean_basin_volumes_Å3": {"Li": 3.2, "Am": 18.4, "O": 16.3}}, "structure": {"cell": {"a": 11.488, "b": 3.506, "c": 5.383}, "sites": [["Li", "4c", 0.064, 0.25, 0.0972], ["Am", "4c", 0.3599, 0.25, 0.0513], ["O", "4c", 0.03, 0.25, 0.7513], ["O", "4c", 0.1972, 0.25, 0.3049]], "relaxed_in": "r²SCAN", "starting_structure": "a guess, made by putting other elements into another crystal's structure, with its cell estimated from like compounds, by learned potentials and a fit to DFT's volumes"}, "ground_state": {"method": "r²SCAN", "program": "our DFT code", "energy_above_hull_meV_per_atom": 43, "magnetic_order": "ferromagnetic"}, "notes_on_the_results": {"notes": ["The remaining notes are on the crystal's structure and ground state.", "Another structure of this formula, one built by analogy with a form of LiNdO₂, in space group P2_1/c, lies 17 meV per atom below the crystal.", "r²SCAN puts the filled 5f levels of americium too high and the empty ones too low, which can close a gap, and then makes its magnetic order unreliable. Such salts are usually insulators, so the real crystal may well have a gap.", "Spin–orbit coupling takes the ground state's density of states at the Fermi level from 0.27 to 0.54 per eV per atom. So large a change may come from a sharp peak, and is then unreliable."]}, "run_times": {"this_property": ["Our DFT code, r²SCAN single point with Bader charges (16 atoms, 512 k-points, spin-polarised): 80 s on 16 vCPUs (Intel Xeon)."]}}